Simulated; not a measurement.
{"formula": "Ag2GaAlSe4", "space_group": "I-4", "property": "spin–orbit splittings at the band edges", "method": {"name": "r²SCAN with spin–orbit coupling", "program": "dft", "known_error": "In our tests on 11 semiconductors with no atom heavier than tellurium, r²SCAN's split-off energies were typically 5% under the measured ones (in Carrier and Wei, arXiv:cond-mat/0403409), while its gaps are usually too narrow, and its spin splittings have had only one test against measurement (Sakano et al., arXiv:1205.3005)."}, "notes": ["The bands, and so the gap, were made self-consistent with spin–orbit coupling, with no atom moved.", "Coordinates of k are in the reciprocal axes of the conventional cell.", "The remaining notes are on the crystal's structure and ground state.", "r²SCAN+rVV10 puts Cu's and Ag's filled d levels too high, so such a compound's gap is typically 0.6 to 1.1 eV too narrow, and can close."], "structure": {"cell": {"a": 5.984, "c": 10.888}, "sites": [["Ag", "2a", 0, 0, 0], ["Ag", "2c", 0, 0.5, 0.25], ["Ga", "2b", 0, 0, 0.5], ["Al", "2d", 0, 0.5, 0.75], ["Se", "8g", 0.2163, 0.251, 0.626]], "relaxed_in": "r²SCAN+rVV10", "starting_structure": "a calculated one from the Open Quantum Materials Database"}, "values": {"r²SCAN_gap_without_the_coupling_eV": 1.34, "r²SCAN_gap_with_the_coupling_eV": 1.3, "valence_top_at": "near k = (0.04, 0, 0)", "conduction_bottom_at": "Γ", "valence_split_off_energy_eV": 0.21, "valence_spin_splitting_meV": 33, "valence_spin_splitting_coefficient_α_eV_Å": 0.37, "conduction_spin_splitting_meV": 0, "conduction_spin_splitting_coefficient_α_eV_Å": "under 0.05"}, "ground_state": {"method": "r²SCAN+rVV10", "program": "dft", "energy_above_hull_meV_per_atom": 1, "magnetic_order": "none"}, "notes_on_the_results": {"notes": ["Without the coupling, the valence edge at Γ has three levels within 270 meV. With it, the second pair of levels there lies 224 meV lower than the first, and the third 390 meV lower. That fits one threefold level which the crystal field has split, with a split-off energy of 208 meV, though the levels' orbitals weren't examined.", "Without the coupling, the conduction edge isn't a threefold level that lies clear of the other bands, so it gets no split-off energy.", "Spins at the valence edge: the band's two branches lie 33 meV apart. The edge lies 0.044 Å⁻¹ from Γ, where time reversal makes them meet, and 7.1 meV higher than the band there. Near Γ they part by 2αk, with a linear coefficient α of 0.37 eV Å across [0 0 1] and next to nothing along it. The spins turn the opposite way to k as k goes round the point, in Dresselhaus's pattern. Their component along any one axis makes up at most 50% of their squared length, with each direction of k weighted by its splitting squared.", "Spins at the conduction edge: the band's two branches lie within 1 meV of each other. Near Γ they have no splitting that is linear in k, or one with a coefficient under 0.05 eV Å."]}, "run_times": {"this_property": ["r²SCAN single point, 2 runs (8 atoms): 9 s (200 k-points) and 10 s (4×4×4 k-mesh) on 4 vCPUs.", "r²SCAN single point with band energies, 2 runs (8 atoms, 4×4×4 k-mesh): 7 s (bands at 3 k-points) and 13 s (bands at 62 k-points) on 4 vCPUs (AMD EPYC).", "r²SCAN+SOC single point with band energies (8 atoms, 4×4×4 k-mesh, with a search for the band edges): 2.0 min on 16 vCPUs (AMD EPYC).", "Together these used 34 vCPU-minutes."]}}